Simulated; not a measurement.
{"title": "On amorphous HfO₂ with 6.7 F per nm², SiHCl(CH₃)₂ hands one H to one Hf atom, and leaves with one of the surface's halogen atoms", "sort": "barrier of a ligand exchange", "process": "A model of a step in thermal atomic layer etching. Materials and reagents are varied systematically, so this pair needn't be a known or workable etch.", "equation": "F* + SiHCl(CH₃)₂ → H* + SiFCl(CH₃)₂", "notation": "A star marks what is bound to the surface. Each gas is the one written molecule, though some would condense or form dimers, as those of Al and Ga do strongly.", "surface": "amorphous HfO₂ with 6.7 F per nm². The reacting atom is one of the top Hf atoms, chosen for its bonds to F. It starts with 5 F and 1 O as neighbours, of which 1 F is terminal. Only paths that hand the ligand to that atom were searched. A deeper search found a form 0.21 eV lower in r²SCAN+rVV10, from which no path was sought.", "series": [{"series": "On fluorides and fluorinated surfaces, SiHCl(CH₃)₂ hands one H to a metal atom, and leaves with one of the surface's halogen atoms", "what_changes": "the surface", "here": "amorphous HfO₂ with 6.7 F per nm²"}], "method": {"slab": "The slab was cut from a glass that the learned potential PET-MAD-S 1.6 quenched from the melt, and that r²SCAN+rVV10 relaxed to zero stress. Its lower part is held, and carries three split water molecules. That potential placed the water, and annealed the slab, and r²SCAN+rVV10 then chose among several forms. The top's F atoms took the places of the hydroxyls from four split water molecules. For this record DFT relaxed all but the 49 held atoms of the slab's 97 (Hf₂₈H₆O₅₅F₈), in a periodic cell of 11.05 by 10.82 Å at 92° (1.19 nm²) that is 30 Å high.", "dft": "Plane-wave PAW DFT, with a cutoff of 570 eV (around which the plane waves fade out), the Γ point alone, Gaussian smearing of 0.02 eV and a dipole correction. Each gas is one molecule in a box, at the same cutoff. Structures were converged on r²SCAN+rVV10's own forces, to 0.03 eV/Å unless a doubt says otherwise, by our optimiser, in which a learned potential only chooses the next point. Each energy is then a single point with a search for lower electronic states, magnetic ones included. The values in HSE06-D3(BJ), rev-vdW-DF2, RPBE and ωB97M-V are such single points on r²SCAN+rVV10's structures, and not those methods' own minima or saddles. RPBE has no dispersion term, so can put a state that dispersion binds, as it does a large adsorbed molecule, far too high.", "search": "Paths were searched with the potential PET-MAD (PET-MAD-S 1.6, learned from r²SCAN without spin), with D3(BJ) added. From 11 choices of reacting atoms it relaxed 277 poses with the bonds half made, tried to climb from 47 of them to saddles, and drove the bonds from 20 other starts, and found 15 paths, repeats included. The choices were of these sorts: Si goes to a terminal F of the same Hf atom; Si goes to a bridging F of the same Hf atom; Si goes to a bridging F that isn't bonded to that Hf atom. 3 of the lowest paths were then tried in DFT. The record gives one that runs downhill from the gas if there is one, and otherwise the lowest, preferring those without side reactions. Each saddle has a negative curvature in DFT, and was followed down on both sides. A lower path, or another reaction altogether, may exist. Any barrier between the gas and the path's start wasn't searched for in DFT. Where a path's products lie above its saddle, it was ranked mostly by their energy in the potential. The potential also searched for deeper bound states, from about 30 starts in which the ligand had already passed. By the potential, none was deep enough for its rise to the products to exceed the path's largest.", "zero_point_terms": "They are harmonic, from the vibrations of 18 atoms at and around the reacting bonds, with all the others held.", "warnings": "The optimiser's points go through the program's interface for dynamics, which can warn of a trajectory's energy whenever the search jumps to an unrelated structure. A real change of electronic state at a given structure shows against its single point, and is then listed as a doubt."}, "known_errors": ["This sort missed our check against the temperatures at which chlorosilanes begin to exchange Cl for F on fluoride powders, which tests only an order. Over 14 cases, the path's highest point over the free reagent in r²SCAN+rVV10 put 16 of 22 like pairs (73%) in the measured order, where the mark was 75% and chance gives 50%. No other reagent or sort of surface was tested. Si(CH₃)₄, which doesn't react, lay above SiCl₄ on 5 of the 5 fluorides that have both values, where the mark was 5 of 6. No single step's measured barrier was found.", "A search with twice the effort and another seed led DFT to a highest saddle or a product over 0.1 eV lower in 8 of 28 repeated cases (by up to 1.19 eV), and to another sort of outcome in 3. On bare oxides alone, it found a lower one in 4 of 7. A finer k-mesh changed 14 cases' energies by 0.003 eV on average (0.4% of their mean size), and by at most 0.01.", "Molecules and crystals passed our check of the changes between like cases, against measured or tabulated enthalpies, which include the vibrations that these energies lack. r²SCAN+rVV10's mean errors, with their shares of the enthalpies' mean size, were 0.17 eV (5%) for 19 sublimations of halides, 0.10 eV (9%) for 13 gaseous dimers and adducts, 0.31 eV (33%) for 9 gas reactions that each exchange two to four F for Cl (half of it from InF₃ alone) and 0.33 eV (35%) for 4 reactions that form gaseous acetylacetonates. In the first two groups its values mostly lie above the enthalpies. On r²SCAN+rVV10's structures the four shares were 4, 8, 50 and 52% in HSE06-D3(BJ); 11, 10, 39 and 46% in rev-vdW-DF2; 43, 42, 41 and 53% in RPBE; 4, 5, 35 and 24% in ωB97M-V.", "Energies are electronic ones, extrapolated to no smearing, with no zero-point, thermal or entropy terms and no spin–orbit coupling. They hold for this slab and coverage, and the slab's size wasn't varied for this case."], "doubts": ["This is one patch of 1.2 nm² of one glass, whose sites differ from each other and from other patches'.", "Some of these results are doubtful; see the notes after them."], "reacting_bonds": {"site_and_mechanism": "Si goes to a terminal F of the same Hf atom", "bonds_to_form": ["H99–Hf55", "Si98–F97"], "bonds_to_break": ["Si98–H99"], "bonds_free_to_break_or_stay": ["F97–Hf55"]}, "outcome": "Two saddles were found on the path. The step's largest rise is from the adsorbed complex to the products apart.", "values": [{"quantity": "barrier", "definition": "The energy of saddle 1 less that of the adsorbed complex. It's the path's largest rise from a minimum to a later saddle. The path itself starts 0.55 eV above the latter, and no barrier between those two was calculated. Each method takes its own largest such value, among the sound states that it calculated, so in RPBE it's from the adsorbed complex to saddle 2.", "eV": {"r²SCAN+rVV10": 1.41, "HSE06-D3(BJ)": 1.55, "rev-vdW-DF2": 1.39, "RPBE": 1.02, "ωB97M-V": 1.5}, "agreement": "The slab's 4 methods with dispersion span 0.16 eV, or 11% of r²SCAN+rVV10's value.", "zero_point_term_to_add_eV": {"r²SCAN+rVV10": 0.01}}, {"quantity": "saddle's energy from the gas", "definition": "The energy of saddle 1 less that of the reactants apart. It's negative where the saddle lies below the gas's level. Each method takes its own largest such value, among the sound states that it calculated, so in RPBE it's from the reactants apart to saddle 2.", "eV": {"r²SCAN+rVV10": 0.39, "HSE06-D3(BJ)": 0.38, "rev-vdW-DF2": 0.53, "RPBE": 1.17, "ωB97M-V": 0.42}, "agreement": "The slab's 4 methods with dispersion agree on the sign, and span 0.15 eV, or 38% of r²SCAN+rVV10's value. RPBE, without dispersion, has the same sign as r²SCAN+rVV10.", "zero_point_term_to_add_eV": {"r²SCAN+rVV10": 0.04}}, {"quantity": "reverse barrier", "definition": "The energy of saddle 1 less that of the path's end. It's the largest such rise on the way back from the path's end. Each method takes its own largest such value, among the sound states that it calculated, so in RPBE it's from the path's end to saddle 2.", "eV": {"r²SCAN+rVV10": 0.1, "HSE06-D3(BJ)": 0.11, "rev-vdW-DF2": 0.05, "RPBE": -0.04, "ωB97M-V": 0.23}, "agreement": "The slab's 4 methods with dispersion span 0.18 eV. RPBE, without dispersion, has the opposite sign to r²SCAN+rVV10.", "zero_point_term_to_add_eV": {"r²SCAN+rVV10": 0.04}}, {"quantity": "largest rise", "definition": "Each method's own largest rise from one state to a later one, between the reactants and the products, among the states that it calculated. In r²SCAN+rVV10 it's from the adsorbed complex to the products apart.", "eV": {"r²SCAN+rVV10": 1.75, "HSE06-D3(BJ)": 1.9, "rev-vdW-DF2": 1.6, "RPBE": 1.22, "ωB97M-V": 1.76}, "agreement": "The slab's 4 methods with dispersion span 0.30 eV, or 17% of r²SCAN+rVV10's value.", "zero_point_term_to_add_eV": {"r²SCAN+rVV10": -0.05}}, {"quantity": "adsorption energy", "definition": "The energy of the adsorbed complex less that of the reactants apart. It's negative where the gas binds, before it reacts. Only places near the reacting sites were searched.", "eV": {"r²SCAN+rVV10": -1.02, "HSE06-D3(BJ)": -1.18, "rev-vdW-DF2": -0.85, "RPBE": 0.15, "ωB97M-V": -1.08}, "agreement": "The slab's 4 methods with dispersion agree on the sign, and span 0.33 eV, or 32% of r²SCAN+rVV10's value. RPBE, without dispersion, has the opposite sign to r²SCAN+rVV10.", "zero_point_term_to_add_eV": {"r²SCAN+rVV10": 0.03}}, {"quantity": "reaction energy", "definition": "The energy of the products apart less that of the reactants apart. It's negative where the step releases energy. The surface after was relaxed from this path's end, and may not be in its lowest form.", "eV": {"r²SCAN+rVV10": 0.74, "HSE06-D3(BJ)": 0.72, "rev-vdW-DF2": 0.75, "RPBE": 0.8, "ωB97M-V": 0.67}, "agreement": "The slab's 4 methods with dispersion agree on the sign, and span 0.08 eV, or 11% of r²SCAN+rVV10's value. RPBE, without dispersion, has the same sign as r²SCAN+rVV10.", "zero_point_term_to_add_eV": {"r²SCAN+rVV10": -0.02}}, {"quantity": "reaction energy before anything leaves", "definition": "The energy of the path's end less that of the reactants apart.", "eV": {"r²SCAN+rVV10": 0.29, "HSE06-D3(BJ)": 0.27, "rev-vdW-DF2": 0.48, "RPBE": 1.22, "ωB97M-V": 0.19}, "agreement": "The slab's 4 methods with dispersion agree on the sign, and span 0.29 eV, or 100% of r²SCAN+rVV10's value. RPBE, without dispersion, has the same sign as r²SCAN+rVV10.", "zero_point_term_to_add_eV": {"r²SCAN+rVV10": 0.01}}, {"quantity": "desorption energy of what leaves", "definition": "The energy of the products apart less that of the path's end. It includes the surface's relaxation afterwards, and no barrier to it was searched for.", "eV": {"r²SCAN+rVV10": 0.44, "HSE06-D3(BJ)": 0.45, "rev-vdW-DF2": 0.27, "RPBE": -0.42, "ωB97M-V": 0.48}, "agreement": "The slab's 4 methods with dispersion agree on the sign, and span 0.21 eV, or 48% of r²SCAN+rVV10's value. RPBE, without dispersion, has the opposite sign to r²SCAN+rVV10.", "zero_point_term_to_add_eV": {"r²SCAN+rVV10": -0.03}}, {"quantity": "reaction energy once the surface has settled", "definition": "The same equation's energy, with the surface after in the lowest form that a separate search found for the ligand on that atom. It was relaxed by DFT, at a cutoff of 570 eV throughout, and no path to it was calculated. This record's doubts don't cover that form. It counts from the lower form of the starting surface, and not from the path's own. In that form, 1 H lies under the surface, and no way there was calculated. So that state's energy isn't that of binding on top. Any moves count from a rebuilt surface, 0.21 eV below the prepared one in r²SCAN+rVV10, in which the Hf atom has 5 F and 1 O as neighbours. An O and an F beside that atom have traded sites.", "eV": {"r²SCAN+rVV10": 0.76, "rev-vdW-DF2": 0.67, "RPBE": 0.51, "HSE06-D3(BJ)": 0.63, "ωB97M-V": 0.74}, "agreement": "The slab's 4 methods with dispersion agree on the sign, and span 0.13 eV, or 17% of r²SCAN+rVV10's value. RPBE, without dispersion, has the same sign as r²SCAN+rVV10."}], "rate_constants": {"about": "log₁₀ of rates in s⁻¹ over one saddle at one site, by harmonic transition-state theory. Each takes its method's energies, and r²SCAN+rVV10's quantum vibrations of the atoms that the zero-point terms cover, with those under 50 cm⁻¹ raised to that. The spread is that of the methods with dispersion. It isn't the whole error, since tunnelling, other paths, anharmonic motion and the other atoms' entropy are left out. None is given where a barrier is too low for the theory, or from a molecule that the method binds by under 3kT. They haven't been checked against measurements, and aren't rates of growth or etching.", "tables": [{"of": "From the gas over saddle 1. It's for a free site and an ideal gas at 1 Torr, and holds while adsorbed molecules mostly desorb again. None is given where they would mostly fill the site. The products lie above this saddle, so the whole step can be far slower. In RPBE another of the path's rises is larger, so there the step can be slower than this.", "rates": [{"celsius": 150, "log10_per_second": {"r²SCAN+rVV10": -5.9, "HSE06-D3(BJ)": null, "rev-vdW-DF2": -7.5, "RPBE": -14.3, "ωB97M-V": null}}, {"celsius": 250, "log10_per_second": {"r²SCAN+rVV10": -4.8, "HSE06-D3(BJ)": -4.6, "rev-vdW-DF2": -6.1, "RPBE": -11.6, "ωB97M-V": -5.0}, "spread_in_decades": 1.5}, {"celsius": 350, "log10_per_second": {"r²SCAN+rVV10": -4.0, "HSE06-D3(BJ)": -3.9, "rev-vdW-DF2": -5.1, "RPBE": -9.7, "ωB97M-V": -4.2}, "spread_in_decades": 1.2}]}, {"of": "From the adsorbed complex over saddle 1. The molecule can desorb instead, so this doesn't rank gases by how readily they react. The products lie above this saddle, so the whole step can be far slower.", "rates": [{"celsius": 150, "log10_per_second": {"r²SCAN+rVV10": -5.2, "HSE06-D3(BJ)": -6.9, "rev-vdW-DF2": -4.9, "RPBE": null, "ωB97M-V": -6.3}, "spread_in_decades": 2.0}, {"celsius": 250, "log10_per_second": {"r²SCAN+rVV10": -2.0, "HSE06-D3(BJ)": -3.4, "rev-vdW-DF2": -1.7, "RPBE": null, "ωB97M-V": -2.9}, "spread_in_decades": 1.7}, {"celsius": 350, "log10_per_second": {"r²SCAN+rVV10": 0.2, "HSE06-D3(BJ)": -1.0, "rev-vdW-DF2": 0.4, "RPBE": null, "ωB97M-V": -0.5}, "spread_in_decades": 1.4}]}, {"of": "Backwards from the path's end over saddle 1. The molecule can desorb instead, so this doesn't rank gases by how readily they react.", "rates": [{"celsius": 150, "log10_per_second": {"r²SCAN+rVV10": 10.4, "HSE06-D3(BJ)": 10.3, "rev-vdW-DF2": 11.0, "RPBE": null, "ωB97M-V": 8.9}, "spread_in_decades": 2.1}, {"celsius": 250, "log10_per_second": {"r²SCAN+rVV10": 10.7, "HSE06-D3(BJ)": 10.6, "rev-vdW-DF2": 11.2, "RPBE": null, "ωB97M-V": 9.5}, "spread_in_decades": 1.7}, {"celsius": 350, "log10_per_second": {"r²SCAN+rVV10": 10.9, "HSE06-D3(BJ)": 10.8, "rev-vdW-DF2": 11.3, "RPBE": null, "ωB97M-V": 9.9}, "spread_in_decades": 1.4}]}]}, "states": {"about": "All of these are r²SCAN+rVV10's, unless a key names another method. An atom's number is its place in the cell, and a bonded neighbour is any atom within about 1.3 times the sum of the covalent radii, which at a saddle can be a mere contact. Energies count from the surface before the step, with any arriving gas far away. An imaginary wavenumber is from DFT's curvature along a direction that the optimiser's model gave, so its size is a lower limit. Stiff vibrations are the harmonic ones above 1300 cm⁻¹, of the atoms around the reacting bonds alone. A slab's gap and edges are those of the whole thin slab at its k-points, surface states and underside included, so they aren't the material's own. Where a molecule has no bound empty level, its LUMO is a state of its box. The dipole is the whole cell's, and is positive where its positive end is on top.", "in_order": [{"state": "the surface before the step", "is": "a minimum", "lengths_Å": {"F97–Hf55": 1.89}, "bonded_neighbours_Å": {"Hf55": "F97 1.89, F72 2.06, F96 2.09, F70 2.15, F94 2.16, O81 1.96", "F97": "Hf55 1.89"}, "bader_charges_e": {"Hf55": 2.81, "F97": -0.69}, "gap_eV": {"r²SCAN+rVV10": 4.34, "HSE06-D3(BJ)": 5.45}, "band_edges_from_the_vacuum_eV": {"r²SCAN+rVV10": {"highest_filled": -7.09, "lowest_empty": -2.74}, "HSE06-D3(BJ)": {"highest_filled": -7.78, "lowest_empty": -2.34}}, "dipole_e_Å": -0.4}, {"state": "the arriving gas", "is": "a molecule of SiC₂H₇Cl", "lengths_Å": {"Si98–H99": 1.48}, "bonded_neighbours_Å": {"Si98": "H99 1.48, C101 1.86, C105 1.86, Cl100 2.07", "H99": "Si98 1.48"}, "bader_charges_e": {"Si98": 2.92, "H99": -0.7}, "homo_lumo_gap_eV": {"r²SCAN+rVV10": 7.35, "HSE06-D3(BJ)": 7.63}}, {"state": "the adsorbed complex", "is": "a minimum off the path, the lowest that was found with the gas whole, which may lie at another site", "energy_eV": -1.02, "lengths_Å": {"Si98–H99": 1.48, "Cl100–Hf73": 2.9, "H99–Hf79": 2.64}, "bonded_neighbours_Å": {"Hf73": "O59 1.96, O63 2.03, O76 2.11, O66 2.16, O67 2.51, F77 2.10, Cl100 2.90", "Hf79": "O51 2.04, O65 2.10, O78 2.15, O53 2.16, O75 2.16, O81 2.36, F95 2.10", "Si98": "H99 1.48, C101 1.84, C105 1.85, Cl100 2.13", "H99": "Si98 1.48", "Cl100": "Si98 2.13, Hf73 2.90"}, "bader_charges_e": {"Hf73": 2.71, "Hf79": 2.72, "Si98": 2.9, "H99": -0.72, "Cl100": -0.78, "sum over the atoms from the gas": 0.05}, "gap_eV": {"r²SCAN+rVV10": 4.34, "HSE06-D3(BJ)": 5.45}, "dipole_e_Å": 0.05, "other_bonds_since_the_reactants": "Hf73–Cl100 formed"}, {"state": "the path's start", "is": "a minimum", "energy_eV": -0.46, "lengths_Å": {"H99–Hf55": 2.35, "Si98–F97": 3.46, "Si98–H99": 1.5, "F97–Hf55": 1.9}}, {"state": "saddle 1", "is": "a saddle", "energy_eV": 0.39, "lengths_Å": {"H99–Hf55": 1.99, "Si98–F97": 1.88, "Si98–H99": 1.66, "F97–Hf55": 2.05}, "angles_deg": {"Si98–H99–Hf55": 115, "F97–Hf55–H99": 65, "H99–Si98–F97": 75, "Hf55–F97–Si98": 103}, "imaginary_wavenumber_per_cm": 36, "bonded_neighbours_Å": {"Hf55": "O81 1.96, H99 1.99, F97 2.05, F72 2.06, F96 2.09, F70 2.13, F94 2.20", "F97": "Si98 1.88, Hf55 2.05", "Si98": "H99 1.66, C101 1.85, C105 1.87, F97 1.88, Cl100 2.12", "H99": "Si98 1.66, Hf55 1.99"}, "bader_charges_e": {"Hf55": 2.76, "F97": -0.81, "Si98": 2.97, "H99": -0.67}, "gap_eV": {"r²SCAN+rVV10": 4.35, "HSE06-D3(BJ)": 5.42}, "dipole_e_Å": -0.42}, {"state": "intermediate 1", "is": "a minimum", "energy_eV": 0.34, "lengths_Å": {"H99–Hf55": 1.94, "Si98–F97": 1.73, "Si98–H99": 1.82, "F97–Hf55": 2.15}}, {"state": "saddle 2", "is": "a saddle", "energy_eV": 0.35, "lengths_Å": {"H99–Hf55": 1.89, "Si98–F97": 1.67, "Si98–H99": 2.19, "F97–Hf55": 2.25}, "angles_deg": {"Si98–H99–Hf55": 108, "F97–Hf55–H99": 66, "H99–Si98–F97": 71, "Hf55–F97–Si98": 115}, "imaginary_wavenumber_per_cm": 41, "bonded_neighbours_Å": {"Hf55": "H99 1.89, O81 1.99, F72 2.05, F96 2.07, F70 2.12, F94 2.18, F97 2.25", "F97": "Si98 1.67, Hf55 2.25", "Si98": "F97 1.67, C105 1.84, C101 1.85, Cl100 2.09", "H99": "Hf55 1.89"}, "bader_charges_e": {"Hf55": 2.73, "F97": -0.88, "Si98": 3.01, "H99": -0.57}, "gap_eV": {"r²SCAN+rVV10": 4.34, "HSE06-D3(BJ)": 5.44}, "dipole_e_Å": -0.08}, {"state": "the path's end", "is": "a minimum", "energy_eV": 0.29, "lengths_Å": {"H99–Hf55": 1.87, "Si98–F97": 1.64, "Si98–H99": 3.12, "F97–Hf55": 2.33}, "bonded_neighbours_Å": {"Hf55": "H99 1.87, O81 2.01, F72 2.05, F96 2.07, F70 2.12, F94 2.18, F97 2.33", "F97": "Si98 1.64, Hf55 2.33", "Si98": "F97 1.64, C105 1.83, C101 1.84, Cl100 2.05", "H99": "Hf55 1.87"}, "bader_charges_e": {"Hf55": 2.71, "F97": -0.88, "Si98": 3.06, "H99": -0.57}, "gap_eV": {"r²SCAN+rVV10": 4.32, "HSE06-D3(BJ)": 5.34}, "dipole_e_Å": 0.22}, {"state": "the surface after the step", "is": "a minimum", "lengths_Å": {"H99–Hf55": 1.82}, "stiff_vibrations_per_cm": [1750], "bonded_neighbours_Å": {"Hf55": "H99 1.82, O81 1.95, F72 2.05, F96 2.10, F70 2.14, F94 2.16", "H99": "Hf55 1.82"}, "bader_charges_e": {"Hf55": 2.64, "H99": -0.52}, "gap_eV": {"r²SCAN+rVV10": 4.34, "HSE06-D3(BJ)": 5.45}, "band_edges_from_the_vacuum_eV": {"r²SCAN+rVV10": {"highest_filled": -7.0, "lowest_empty": -2.66}, "HSE06-D3(BJ)": {"highest_filled": -7.67, "lowest_empty": -2.22}}, "dipole_e_Å": -0.34}, {"state": "the leaving gas", "is": "a molecule of SiC₂H₆ClF", "lengths_Å": {"Si98–F97": 1.6}, "bonded_neighbours_Å": {"F97": "Si98 1.60", "Si98": "F97 1.60, C101 1.84, C105 1.84, Cl100 2.06"}, "bader_charges_e": {"F97": -0.87, "Si98": 3.08}, "homo_lumo_gap_eV": {"r²SCAN+rVV10": 7.41, "HSE06-D3(BJ)": 7.7}}]}, "structures": {"about": "Positions in Å of the reacting groups and the atoms that hold them, with the vacuum along +z. The minima and saddles are r²SCAN+rVV10's. The slab is periodic in its plane, so two bonded atoms may be printed a cell apart.", "the path's start": "Hf55 4.61 5.50 16.85; F70 6.77 5.54 16.93; F72 5.23 3.52 16.79; O81 3.33 5.18 15.41; F94 3.14 7.07 17.08; F96 5.46 7.08 15.71; F97 3.99 5.07 18.59; Si98 6.30 7.54 19.32; H99 5.31 7.26 18.23; Cl100 5.37 8.97 20.47; C101 6.62 6.02 20.31; H102 7.08 5.25 19.68; H103 7.29 6.23 21.14; H104 5.68 5.62 20.70; C105 7.81 8.29 18.55; H106 7.52 9.10 17.87; H107 8.46 8.72 19.32; H108 8.40 7.55 18.00", "saddle 1": "Hf55 4.64 5.47 16.82; F70 6.77 5.43 16.83; F72 5.19 3.49 16.90; O81 3.37 5.22 15.36; F94 3.09 7.01 17.10; F96 5.48 7.08 15.78; F97 3.67 4.93 18.55; Si98 4.15 6.29 19.76; H99 5.10 6.56 18.43; Cl100 2.30 5.83 20.70; C101 5.44 5.44 20.78; H102 6.45 5.78 20.52; H103 5.27 5.65 21.84; H104 5.39 4.36 20.65; C105 4.04 8.15 19.92; H106 3.33 8.56 19.19; H107 3.71 8.43 20.92; H108 5.02 8.60 19.71", "saddle 2": "Hf55 4.65 5.51 16.82; F70 6.77 5.46 16.83; F72 5.14 3.52 16.96; O81 3.32 5.20 15.38; F94 3.17 7.09 17.05; F96 5.48 7.09 15.78; F97 3.01 4.75 18.16; Si98 3.18 5.17 19.77; H99 4.84 6.02 18.63; Cl100 1.45 4.17 20.40; C101 4.57 4.26 20.59; H102 5.44 4.90 20.71; H103 4.24 3.89 21.56; H104 4.85 3.40 19.98; C105 2.81 6.94 20.14; H106 2.00 7.28 19.49; H107 2.47 7.02 21.17; H108 3.67 7.59 19.98", "the path's end": "Hf55 4.66 5.52 16.84; F70 6.77 5.44 16.83; F72 5.11 3.52 16.98; O81 3.31 5.20 15.38; F94 3.16 7.09 17.05; F96 5.49 7.10 15.80; F97 2.82 4.70 18.04; Si98 2.01 4.87 19.45; H99 4.81 5.99 18.64; Cl100 0.35 3.69 19.17; C101 3.08 4.16 20.76; H102 4.00 4.74 20.84; H103 2.56 4.17 21.72; H104 3.33 3.13 20.52; C105 1.52 6.63 19.62; H106 0.88 6.94 18.79; H107 0.97 6.78 20.55; H108 2.40 7.27 19.62"}, "notes_on_the_results": {"doubts": ["The path's start lies 0.55 eV above the adsorbed complex. No path up to it was converged, so a higher saddle may lie there.", "In the adsorbed complex, from which the barrier counts, the gas is bonded to Hf73 and not to the reacting site. It binds there by 1.02 eV in r²SCAN+rVV10, so much of that value may be its release, and not the reaction's own barrier."]}, "run_times": ["search for a molecule's low forms with the learned potential OrbMol-v2, 2 runs (11 atoms): 16 to 19 s each on 8 vCPUs (AMD EPYC).", "search for the step's paths with the learned potential PET-MAD and D3(BJ) (108 atoms): 6,985 s on 16 vCPUs (Intel Xeon).", "r²SCAN+rVV10 relaxation, with the learned potential PET-MAD choosing the steps, 12 runs (97 to 108 atoms): 52 to 139 s each on 16 vCPUs (AMD EPYC, AMD EPYC 9755, Intel Xeon).", "r²SCAN+rVV10 single point, with a search for lower electronic states, 17 runs (97 to 108 atoms): 105 to 338 s each on 16 vCPUs (AMD EPYC, AMD EPYC 9755, Intel Xeon).", "r²SCAN+rVV10 relaxation of a molecule in the DFT code, with the learned potential PET-MAD choosing the steps, 3 runs (11 atoms): 21 to 43 s each on 8 vCPUs (AMD EPYC, Intel Xeon).", "r²SCAN+rVV10 single point of a molecule in the DFT code, with a search for lower electronic states, 5 runs (11 atoms): 28 to 57 s each on 8 vCPUs (AMD EPYC, Intel Xeon).", "r²SCAN+rVV10 search for saddles and their ends in the DFT code, with the learned potential PET-MAD choosing the steps (108 atoms): 1,396 s on 16 vCPUs (AMD EPYC).", "rev-vdW-DF2 single point of a molecule in the DFT code, with a search for lower electronic states, 4 runs (11 atoms): 20 to 32 s each on 8 vCPUs (AMD EPYC).", "RPBE single point of a molecule in the DFT code, with a search for lower electronic states, 4 runs (11 atoms): 12 to 19 s each on 8 vCPUs (AMD EPYC).", "HSE06-D3(BJ) single point of a molecule in the DFT code, with a search for lower electronic states, 4 runs (11 atoms): 24 to 35 s each on 8 vCPUs (AMD EPYC).", "ωB97M-V single point of a molecule in the DFT code, with a search for lower electronic states, 2 runs (11 atoms): 83 to 90 s each on 8 vCPUs (AMD EPYC).", "rev-vdW-DF2 single point, with a search for lower electronic states, 3 runs (97 atoms): 85 to 135 s each on 16 vCPUs (AMD EPYC, AMD EPYC 9755).", "RPBE single point, with a search for lower electronic states, 3 runs (97 atoms): 62 to 106 s each on 16 vCPUs (AMD EPYC, AMD EPYC 9755).", "HSE06-D3(BJ) single point, with a search for lower electronic states, 3 runs (97 atoms): 20 s each on one H100.", "ωB97M-V single point, with a search for lower electronic states, 3 runs (97 atoms): 49 to 56 s each on one H100.", "rev-vdW-DF2 single points on 5 structures in the DFT code, with a search for lower electronic states (108 atoms): 369 s on 16 vCPUs (Intel Xeon).", "RPBE single points on 5 structures in the DFT code, with a search for lower electronic states (108 atoms): 320 s on 16 vCPUs (AMD EPYC).", "HSE06-D3(BJ) single points on 5 structures in the DFT code, with a search for lower electronic states (108 atoms): 90 s on one H200.", "ωB97M-V single points on 5 structures in the DFT code, with a search for lower electronic states (108 atoms): 237 s on one H200.", "r²SCAN+rVV10 force constants by finite differences in the DFT code, 6 runs (97 to 108 atoms): 496 to 2,588 s each on 16 vCPUs (AMD EPYC, Intel Xeon).", "r²SCAN+rVV10 force constants by finite differences in the DFT code, 2 runs (11 atoms): 246 to 252 s each on 8 vCPUs (AMD EPYC).", "search for bound states with the learned potential PET-MAD and D3(BJ) (108 atoms): 441 s on 16 vCPUs (AMD EPYC).", "search for low forms with the learned potential PET-MAD and D3(BJ), 2 runs (92 to 97 atoms): 1,604 to 3,118 s each on 16 vCPUs (AMD EPYC).", "search for low forms with the learned potential PET-MAD and D3(BJ), 2 runs (92 to 97 atoms): 1,340 to 1,864 s each on 32 vCPUs (AMD EPYC, Intel Xeon).", "r²SCAN+rVV10 relaxation of a molecule in the DFT code, with the learned potential OrbMol-v2 choosing the steps, 2 runs (11 atoms): 19 to 21 s each on 16 vCPUs (AMD EPYC).", "a run of the DFT code that needed more memory, 2 runs (11 atoms): 24 to 52 s each on 8 vCPUs (AMD EPYC).", "ωB97M-V single point of a molecule in the DFT code, with a search for lower electronic states (11 atoms): 19 s on one H100.", "ωB97M-V single point of a molecule in the DFT code, with a search for lower electronic states (11 atoms): 19 s on one H200."]}